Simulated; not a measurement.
{"formula": "Ti7Sn3O20", "space_group": "Cmmm", "property": "dielectric response", "method": {"name": "r²SCAN perturbation theory, at 0 K", "program": "dft", "known_error": "In our tests against measurements, in r²SCAN, electronic permittivities over 5, in transition metals' compounds, were typically 16% too high (12 crystals)."}, "notes": ["The indices and the reflectance, at normal incidence, hold well below the gap and above the vibrations, and the polarisability is by Clausius and Mossotti's relation. A single permittivity is a mean over directions, and the single index and the reflectance follow from the mean electronic permittivity. The principal indices are listed lowest first, and the birefringence is their spread.", "Tensors have x along a and y in the plane of a and b, and a Born tensor is that of the atom at its site's listed position, with a row for each direction of the field. An element's sites are numbered in the structure's order.", "The listed frequencies are harmonic, at Γ and transverse, with each degenerate set given once, and a negative one is imaginary. Stability away from Γ wasn't calculated.", "The values leave out spin–orbit coupling.", "The remaining notes are on the crystal's structure and ground state.", "The gap in r²SCAN is typically 20 to 30% too narrow, by our tests."], "structure": {"cell": {"a": 6.573, "b": 6.572, "c": 15.153}, "sites": [["Ti", "2a", 0, 0, 0], ["Ti", "4k", 0, 0, 0.4005], ["Ti", "4l", 0, 0.5, 0.0971], ["Ti", "4l", 0, 0.5, 0.2982], ["Sn", "2c", 0.5, 0, 0.5], ["Sn", "4k", 0, 0, 0.2], ["O", "4g", 0.3055, 0, 0], ["O", "4j", 0, 0.1879, 0.5], ["O", "8n", 0, 0.1994, 0.0951], ["O", "8n", 0, 0.2005, 0.3036], ["O", "8o", 0.2998, 0, 0.3956], ["O", "8o", 0.312, 0, 0.1984]], "relaxed_in": "r²SCAN", "starting_structure": "a calculated one from the Materials Project"}, "values": {"static_permittivity": null, "electronic_permittivity": 5.93, "ionic_permittivity": null, "refractive_index": 2.44, "principal_refractive_indices": [2.36, 2.405, 2.539], "birefringence": 0.179, "reflectance_below_the_gap": 0.175, "electronic_polarisability_Å3_per_formula_unit": 48.6, "static_permittivity_tensor": null, "electronic_permittivity_tensor": [[5.57, 0, 0], [0, 5.78, 0], [0, 0, 6.45]], "born_charges_e": [{"site": "Ti1", "mean": 6.51, "tensor": [[6.93, 0, 0], [0, 6.61, 0], [0, 0, 5.99]]}, {"site": "Ti2", "mean": 6.35, "tensor": [[6.82, 0, 0], [0, 5.17, 0], [0, 0, 7.06]]}, {"site": "Ti3", "mean": 6.17, "tensor": [[4.48, 0, 0], [0, 6.83, 0], [0, 0, 7.2]]}, {"site": "Ti4", "mean": 6.38, "tensor": [[5.23, 0, 0], [0, 6.82, 0], [0, 0, 7.09]]}, {"site": "Sn1", "mean": 4.8, "tensor": [[4.11, 0, 0], [0, 5.17, 0], [0, 0, 5.12]]}, {"site": "Sn2", "mean": 4.76, "tensor": [[5.17, 0, 0], [0, 4.01, 0], [0, 0, 5.1]]}, {"site": "O1", "mean": -3.08, "tensor": [[-4.61, 0, 0], [0, -1.35, 0], [0, 0, -3.29]]}, {"site": "O2", "mean": -2.87, "tensor": [[-1.37, 0, 0], [0, -3.4, 0], [0, 0, -3.85]]}, {"site": "O3", "mean": -2.94, "tensor": [[-1.34, 0, 0], [0, -4.67, -0.79], [0, -0.61, -2.8]]}, {"site": "O4", "mean": -2.94, "tensor": [[-1.35, 0, 0], [0, -4.58, 0.72], [0, 0.71, -2.87]]}, {"site": "O5", "mean": -2.94, "tensor": [[-4.59, 0, 0.73], [0, -1.35, 0], [0.7, 0, -2.89]]}, {"site": "O6", "mean": -2.86, "tensor": [[-3.34, 0, -0.06], [0, -1.38, 0], [-0.01, 0, -3.87]]}], "infrared_active_frequencies_cm-1": [-78, -75, 95, 97, 130, 147, 174, 193, 201, 219, 229, 231, 248, 283, 306, 317, 326, 341, 350, 361, 364, 365, 403, 413, 453, 463, 471, 475, 477, 483, 512, 520, 567, 569, 576, 583, 586, 689, 710, 746, 769], "permittivity_that_each_adds": null, "other_optical_frequencies_cm-1": [-42, -41, 85, 94, 140, 170, 177, 187, 223, 232, 252, 257, 257, 260, 268, 297, 299, 329, 337, 340, 347, 376, 377, 396, 396, 402, 407, 410, 424, 438, 446, 465, 468, 484, 499, 517, 545, 574, 576, 587, 596, 698, 711, 733, 773, 794], "highest_polar_longitudinal_frequency_cm-1": 788}, "ground_state": {"method": "r²SCAN", "program": "dft", "energy_above_hull_meV_per_atom": 37, "magnetic_order": "none"}, "notes_on_the_results": {"notes": ["The static permittivity is too unsure to count as a result. A vibration at Γ is imaginary, at 78i cm⁻¹, so in r²SCAN the crystal would distort, unless zero-point motion or heat holds it. The ions' response holds only at a minimum. Moving the atoms along the vibration at 78i cm⁻¹ would lower the space group to Amm2. From the electrons and the real vibrations alone, the static permittivity would be 91.1 along a, 73.4 along b and 70.8 along c, with a mean of 78.5. That leaves out a polar vibration that came out imaginary or at zero, so a real crystal's value may be far higher for a field along that vibration's dipole.", "The lowest optical vibration's kinetic energy is 87% Ti, and the highest one's 100% O.", "By site, the lowest vibration's kinetic energy is 44% Ti1 and 41% Ti3.", "The structure's symmetry forbids piezoelectricity."]}, "run_times": {"this_property": ["r²SCAN DFPT Γ-point phonons, permittivity and Born charges with their ground state (30 atoms, 50 k-points, further k-points of its own for the field's response): 12 min on 4 vCPUs (Intel Xeon 6975P-C)."]}}